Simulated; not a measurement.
{"material": "amorphous SiO₂/largely crystalline HfO₂ with an oxide layer of 50% B and 50% Ca, at 10.9×10¹⁴ cations/cm²", "family": "thinner and thicker dipole layers between amorphous silica and largely crystalline hafnia", "design": {"dopant": "B", "codopant": "Ca", "share": 50, "cations": 12}, "added_cations_1e14_per_cm2": {"B": 5.44, "Ca": 5.44}, "method": "Learned potentials made this structure. NEP89 quenched the two films, and PET-MAD relaxed them, and then, with every mass set to 25 u, melted the middle of the stack at 5000 K, held it at 3200 K for 4.5 ps, cooled it to 1400 K in 9 ps and then to 100 K, and relaxed it. r²SCAN at 500 eV (PAW, Γ point, dipole correction) then relaxed it for up to 12 steps, towards 0.12 eV/Å. Atoms tagged 0 stayed where the potentials put them, and those tagged 2 moved as one body. The undoped stacks' and crystalline oxides' values were calculated beforehand in the DFT code, with the same PAW files. A threshold shift is the vacuum step of a blank, which is the same stack with a layer of HfO₂, less this stack's. The blank's layer has as many cations as this one. What HSE06 adds to the blank is taken from a blank with eight. No cell was tested for whether bonds still join the silica to the hafnia.", "check_against_measurements": "At this dose the method failed its check. With La, Al and Y, mean shifts from the blank were 0.37 V off, where predicting no shift gives 0.29, though the three came out in the measured order. From the stack with no layer, which wasn't the check's zero, they were 0.20 V off. The measured values were interpolated or scaled from other doses, and the other elements and quantities are unchecked at this one. No measured shift was compared for B. No measured shift was compared for Ca.", "limits": "There is no silicon channel, gate metal or fixed charge, and the layer was put at the interface by hand. The potentials have no explicit long-range electrostatics. PET-MAD's energies favour large dipoles more than r²SCAN's do, so it probably exaggerates differences between layers. The slab's free faces can set its gap. The melt's height is fixed by an assumed volume for each oxide, which the added thickness mostly repeats.", "note": "This is one small glass. Its step scatters from glass to glass by 0.6 to 1.2 V, depending on the layer, so only the mean of many is a prediction. A state's shares are as the DFT code divides it among the atoms, and another division would give other shares.", "zero_of_the_shifts": "The blank only adds HfO₂ to HfO₂, which should shift nothing, yet its vacuum step lies 0.41 ± 0.05 V from that of the stack with no layer, for an unknown cause. So the zero of these shifts is unsure by about that much, and those from the blank were mostly more negative than the measured ones.", "threshold_shift_of_all_cells_V": {"mean": -0.853, "standard_error": 0.074, "cells": 128, "mean_from_the_stack_with_no_layer": -0.443}, "r2SCAN": {"vacuum_step_hafnia_less_silica_eV": 0.806, "slab_gap_eV": 3.489, "highest_filled_state_shares": {"O": 0.95, "Si": 0.0, "Hf": 0.04, "B": 0.0, "Ca": 0.0}, "lowest_empty_state_shares": {"O": 0.73, "Si": 0.23, "Hf": 0.0, "B": 0.01, "Ca": 0.04}, "threshold_shift_V": -2.676, "largest_force_left_eV_per_angstrom": 0.227, "dopants": {"B": {"effective_coordination_number": 2.77, "oxygen_bond_angstrom": 1.352, "share_of_its_oxygens_on_Si": 0.13, "share_of_its_oxygens_on_Hf": 0.33}, "Ca": {"effective_coordination_number": 4.66, "oxygen_bond_angstrom": 2.31, "share_of_its_oxygens_on_Si": 0.14, "share_of_its_oxygens_on_Hf": 0.55}}, "Si_O_Si_bridges": 46, "oxygens_on_one_Si": 4, "O_O_bonds": 0}, "structure_from_the_learned_potentials": {"cell_angstrom": [10.5, 10.5, 30.0], "elements": "O Si Si O Si Si O O O O O O O O Si Si O Si O O Si O Si O O O O O O O O O Si Si Si Si O Si O O O O O O O O O Si Si Si O O Si O Si Si Si O O Si O Si O O O O O O O O Si O O O O Hf O Hf Hf O O Hf O O Hf O O O O O O O O O Hf O O O O Hf Hf O Hf Hf Hf O O Hf O Hf O O Hf Hf Hf O Hf O Hf Hf O Hf O O O O O O O O O O O O Hf O O Hf O O Hf Hf O O O B O O Ca B B Ca O Ca O O O O O Ca O O Ca O B O B O Ca O B", "tags": "001111010100100111101010100001111000001110011111100001000101111000001001212112212111211222221112121212211222212222211212111111122121111222211212111111111111111111111111111", "positions_angstrom": [[3.792, 8.636, 7.851], [7.759, 6.128, 6.118], [9.782, 1.188, 9.643], [3.308, 8.576, 12.008], [0.1, 8.736, 9.154], [2.197, 9.473, 11.249], [2.529, 9.743, 5.922], [4.186, 5.023, 10.036], [0.84, 8.974, 7.725], [9.584, 7.435, 9.221], [9.82, 1.981, 8.254], [0.315, 0.647, 6.234], [1.202, 8.584, 10.32], [5.934, 2.507, 5.828], [5.158, 8.145, 8.592], [5.93, 0.474, 12.006], [7.139, 1.33, 12.688], [3.172, 1.194, 9.251], [4.496, 1.065, 12.462], [5.305, 6.587, 8.21], [0.818, 1.331, 12.149], [7.894, 6.068, 7.729], [4.346, 3.525, 10.616], [7.062, 10.428, 5.782], [8.542, 1.764, 10.512], [6.581, 5.103, 5.67], [7.075, 1.338, 7.98], [5.059, 8.904, 5.545], [7.426, 7.683, 5.709], [5.291, 8.237, 10.198], [1.872, 5.882, 12.94], [5.809, 2.907, 10.161], [8.922, 5.047, 11.608], [0.003, 4.905, 6.257], [1.467, 10.311, 7.007], [2.9, 5.617, 6.051], [6.392, 8.9, 7.85], [5.436, 4.038, 6.135], [3.83, 2.421, 14.637], [5.213, 6.851, 12.546], [6.241, 0.404, 10.395], [0.161, 3.307, 6.104], [8.515, 2.015, 5.931], [8.161, 6.341, 12.137], [1.036, 7.131, 17.077], [0.613, 1.5, 10.524], [3.108, 2.62, 10.04], [8.431, 2.138, 12.103], [6.058, 1.554, 9.246], [7.073, 1.446, 6.361], [10.377, 5.223, 7.856], [4.625, 1.343, 8.559], [3.629, 8.592, 6.215], [8.755, 4.992, 9.97], [6.535, 8.962, 6.211], [9.963, 1.967, 6.634], [4.356, 5.309, 8.475], [2.033, 2.207, 12.74], [9.2, 5.596, 5.536], [3.626, 2.326, 13.058], [3.064, 10.472, 10.303], [4.875, 8.19, 11.814], [9.636, 10.044, 9.466], [1.372, 5.433, 5.583], [4.016, 4.548, 5.464], [2.956, 5.472, 7.676], [5.168, 4.098, 7.75], [2.117, 0.875, 8.08], [0.282, 3.926, 16.491], [3.246, 7.139, 5.643], [9.157, 5.873, 8.709], [8.131, 3.73, 12.266], [4.314, 7.445, 24.536], [8.39, 10.152, 14.922], [0.816, 10.259, 24.491], [6.259, 10.464, 20.437], [4.353, 9.441, 20.843], [0.816, 3.64, 23.001], [4.316, 8.891, 23.014], [2.574, 9.228, 18.896], [6.068, 5.054, 22.52], [2.544, 5.284, 20.406], [5.899, 6.713, 18.796], [3.392, 7.046, 16.399], [4.315, 3.639, 23.003], [7.868, 1.164, 20.823], [4.426, 3.17, 16.808], [6.068, 10.304, 22.53], [0.815, 5.005, 24.476], [7.813, 10.259, 24.49], [7.818, 5.006, 24.476], [2.566, 5.053, 22.52], [7.759, 3.87, 20.864], [0.618, 1.048, 20.175], [4.365, 2.933, 18.853], [7.813, 2.201, 24.532], [9.602, 8.784, 18.925], [7.813, 7.446, 24.535], [4.929, 4.523, 14.911], [6.065, 6.301, 24.106], [7.809, 7.713, 19.051], [4.314, 2.199, 24.534], [0.816, 8.893, 23.016], [2.332, 0.014, 20.424], [7.703, 2.53, 19.169], [2.566, 2.525, 22.719], [9.566, 7.778, 22.724], [7.815, 8.892, 23.015], [9.564, 10.305, 22.534], [6.056, 5.345, 20.456], [6.065, 7.778, 22.723], [2.565, 10.306, 22.532], [9.565, 6.3, 24.106], [9.564, 1.058, 24.115], [2.565, 6.301, 24.106], [4.393, 6.57, 20.845], [9.529, 5.113, 20.375], [0.815, 2.201, 24.531], [9.482, 10.412, 20.278], [6.065, 1.054, 24.113], [2.782, 6.772, 19.031], [0.984, 7.876, 18.94], [7.808, 6.42, 20.656], [3.098, 1.497, 19.366], [0.871, 3.972, 20.874], [9.506, 3.622, 18.972], [5.872, 1.476, 19.142], [9.564, 2.526, 22.721], [4.319, 10.257, 24.488], [7.769, 7.967, 16.963], [4.316, 5.005, 24.476], [6.093, 4.102, 18.864], [0.647, 6.383, 20.245], [0.812, 9.099, 20.876], [4.337, 7.979, 19.362], [9.566, 5.053, 22.519], [6.064, 2.526, 22.72], [7.814, 3.64, 23.002], [2.566, 7.779, 22.724], [4.332, 3.904, 20.827], [8.978, 4.546, 17.101], [2.565, 1.056, 24.114], [7.792, 9.078, 20.816], [0.815, 7.445, 24.535], [1.296, 10.282, 12.33], [8.645, 9.796, 13.755], [7.769, 3.038, 17.14], [8.974, 6.032, 18.509], [1.053, 2.723, 18.776], [4.417, 3.385, 15.465], [0.795, 5.161, 13.032], [5.075, 5.587, 16.95], [9.862, 1.714, 12.784], [6.707, 5.58, 13.802], [6.155, 9.213, 18.835], [8.727, 0.806, 18.551], [1.971, 5.393, 15.697], [5.905, 9.38, 12.37], [6.154, 7.068, 15.427], [3.568, 6.361, 14.145], [2.763, 4.178, 18.757], [0.319, 4.528, 14.209], [7.894, 8.264, 11.068], [8.888, 9.443, 12.565], [0.863, 4.615, 15.459], [8.091, 5.839, 15.812], [7.344, 7.03, 16.06], [10.481, 4.909, 11.908], [7.552, 10.263, 16.972], [4.225, 3.602, 12.225], [2.13, 6.577, 16.486]]}, "structure_after_r2SCAN": {"cell_angstrom": [10.5, 10.5, 30.0], "elements": "O Si Si O Si Si O O O O O O O O Si Si O Si O O Si O Si O O O O O O O O O Si Si Si Si O Si O O O O O O O O O Si Si Si O O Si O Si Si Si O O Si O Si O O O O O O O O Si O O O O Hf O Hf Hf O O Hf O O Hf O O O O O O O O O Hf O O O O Hf Hf O Hf Hf Hf O O Hf O Hf O O Hf Hf Hf O Hf O Hf Hf O Hf O O O O O O O O O O O O Hf O O Hf O O Hf Hf O O O B O O Ca B B Ca O Ca O O O O O Ca O O Ca O B O B O Ca O B", "tags": "001111010100100111101010100001111000001110011111100001000101111000001001212112212111211222221112121212211222212222211212111111122121111222211212111111111111111111111111111", "positions_angstrom": [[3.792, 8.636, 7.851], [7.759, 6.128, 6.118], [9.836, 1.184, 9.648], [3.336, 8.576, 12.024], [0.12, 8.726, 9.163], [2.233, 9.453, 11.236], [2.529, 9.743, 5.922], [4.189, 5.016, 10.031], [0.84, 8.974, 7.725], [9.601, 7.434, 9.206], [9.82, 1.981, 8.254], [0.315, 0.647, 6.234], [1.247, 8.554, 10.306], [5.934, 2.507, 5.828], [5.158, 8.145, 8.592], [5.994, 0.443, 12.022], [7.24, 1.249, 12.704], [3.176, 1.195, 9.256], [4.572, 1.026, 12.505], [5.305, 6.587, 8.21], [0.901, 1.323, 12.137], [7.894, 6.068, 7.729], [4.372, 3.524, 10.62], [7.062, 10.428, 5.782], [8.596, 1.722, 10.523], [6.581, 5.103, 5.67], [7.075, 1.338, 7.98], [5.059, 8.904, 5.545], [7.426, 7.683, 5.709], [5.268, 8.264, 10.183], [2.101, 5.769, 12.834], [5.834, 2.926, 10.128], [8.997, 5.022, 11.643], [0.003, 4.905, 6.257], [1.467, 10.311, 7.007], [2.9, 5.617, 6.051], [6.392, 8.9, 7.85], [5.436, 4.038, 6.135], [3.891, 2.404, 14.656], [5.254, 6.814, 12.459], [6.254, 0.418, 10.401], [0.161, 3.307, 6.104], [8.515, 2.015, 5.931], [8.202, 6.244, 12.287], [0.701, 7.513, 17.07], [0.676, 1.503, 10.511], [3.13, 2.618, 10.044], [8.517, 2.08, 12.117], [6.06, 1.554, 9.251], [7.073, 1.446, 6.361], [10.377, 5.223, 7.856], [4.625, 1.343, 8.559], [3.629, 8.592, 6.215], [8.715, 5.053, 9.998], [6.535, 8.962, 6.211], [9.963, 1.967, 6.634], [4.356, 5.309, 8.475], [2.123, 2.18, 12.718], [9.2, 5.596, 5.536], [3.708, 2.306, 13.083], [3.091, 10.455, 10.287], [4.893, 8.176, 11.802], [9.696, 10.053, 9.452], [1.372, 5.433, 5.583], [4.016, 4.548, 5.464], [2.956, 5.472, 7.676], [5.168, 4.098, 7.75], [2.117, 0.875, 8.08], [-0.128, 4.474, 16.343], [3.246, 7.139, 5.643], [9.157, 5.873, 8.709], [8.264, 3.666, 12.263], [3.793, 7.61, 24.552], [9.151, 10.074, 14.896], [0.296, 10.424, 24.508], [5.71, 10.636, 20.433], [3.806, 9.567, 20.821], [0.295, 3.804, 23.018], [3.796, 9.056, 23.03], [2.003, 9.379, 18.88], [5.548, 5.219, 22.536], [2.003, 5.42, 20.441], [5.442, 6.883, 18.78], [3.152, 7.203, 16.771], [3.795, 3.804, 23.02], [7.37, 1.33, 20.718], [3.965, 3.369, 16.825], [5.547, 10.469, 22.546], [0.294, 5.17, 24.493], [7.293, 10.424, 24.507], [7.297, 5.171, 24.493], [2.046, 5.218, 22.537], [7.249, 4.044, 20.85], [0.179, 1.237, 20.447], [3.824, 3.088, 18.898], [7.293, 2.366, 24.548], [9.052, 9.149, 18.808], [7.293, 7.611, 24.551], [4.668, 4.64, 14.935], [5.544, 6.466, 24.123], [7.235, 7.974, 19.086], [3.793, 2.364, 24.551], [0.295, 9.058, 23.033], [1.865, 0.123, 20.452], [7.228, 2.771, 19.132], [2.046, 2.69, 22.735], [9.045, 7.943, 22.741], [7.295, 9.057, 23.032], [9.044, 10.47, 22.551], [5.535, 5.517, 20.474], [5.544, 7.943, 22.74], [2.044, 10.47, 22.548], [9.044, 6.465, 24.123], [9.043, 1.223, 24.132], [2.045, 6.466, 24.123], [3.894, 6.728, 20.782], [9.01, 5.379, 20.437], [0.295, 2.366, 24.547], [9.017, 10.663, 20.329], [5.544, 1.219, 24.13], [2.148, 6.935, 19.141], [0.411, 8.037, 19.018], [7.276, 6.621, 20.642], [2.597, 1.612, 19.383], [0.338, 4.145, 20.905], [9.031, 3.982, 18.972], [5.387, 1.707, 19.191], [9.044, 2.691, 22.737], [3.799, 10.422, 24.504], [7.2, 8.277, 16.9], [3.796, 5.17, 24.493], [5.559, 4.291, 18.868], [0.114, 6.59, 20.397], [0.268, 9.25, 20.85], [3.774, 8.107, 19.263], [9.046, 5.218, 22.535], [5.543, 2.691, 22.736], [7.294, 3.805, 23.018], [2.046, 7.944, 22.74], [3.817, 4.056, 20.835], [8.627, 4.922, 17.16], [2.045, 1.221, 24.13], [7.312, 9.278, 20.812], [0.295, 7.61, 24.552], [1.343, 10.265, 12.312], [9.131, 9.684, 13.716], [7.363, 3.447, 17.119], [8.638, 6.454, 18.534], [0.462, 2.818, 18.979], [4.182, 3.489, 15.5], [0.924, 5.226, 12.9], [4.899, 5.607, 17.017], [9.949, 1.666, 12.787], [6.543, 5.579, 13.868], [5.602, 9.37, 18.906], [8.616, 1.282, 18.564], [1.641, 5.909, 15.594], [5.965, 9.34, 12.352], [5.696, 7.276, 15.249], [3.486, 6.613, 14.31], [2.194, 4.291, 18.799], [0.274, 4.748, 14.053], [7.87, 8.094, 11.226], [9.08, 9.322, 12.508], [0.596, 5.049, 15.347], [7.598, 6.129, 15.88], [6.823, 7.327, 15.997], [10.598, 5.013, 11.754], [8.269, 10.281, 16.937], [4.324, 3.554, 12.225], [1.83, 6.921, 16.603]]}, "run_times": ["melt and quench of 2 cells with the learned potential PET-MAD, 64 runs (171 atoms): 2,069 to 6,524 s each on 4 vCPUs (AMD EPYC, Intel Xeon).", "r²SCAN relaxation, 128 runs (171 atoms): 123 to 849 s each on 16 vCPUs (AMD EPYC, Intel Xeon).", "HSE06 single point, 4 runs (171 atoms): 473 to 707 s each on 16 vCPUs (AMD EPYC)."]}